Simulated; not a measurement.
{"formula": "PtSnTe", "space_group": "Pca2_1", "property": "electric field gradients and quadrupole couplings", "method": {"name": "r²SCAN", "program": "dft", "known_error": "In our tests on 74 crystals, 83 quadrupole couplings of various elements lay typically 10% from the measured ones, and within 25% four times in five, though small ones can be far off."}, "notes": ["The gradients are for atoms at rest. Vzz is the tensor's principal value of largest size.", "Spin–orbit coupling is left out, which can move the gradients at and beside Pt, Sn and Te. In our tests it moved some heavy elements' by next to nothing, and Bi's in Bi₂Se₃ by over half."], "caution": "The crystal's structure or ground state is in some doubt; see the notes after the results.", "values": {"sites": {"Pt": {"Vzz_1e21_V_per_m2": null}, "Sn": {"Vzz_1e21_V_per_m2": 19.5, "asymmetry": 0.14, "Vzz_axis": "towards a neighbouring Te"}, "Te": {"Vzz_1e21_V_per_m2": -10.9, "asymmetry": 0.11}}}, "structure": {"cell": {"a": 6.542, "b": 6.567, "c": 6.528}, "sites": [["Pt", "4a", 0.0043, 0.2452, 0], ["Sn", "4a", 0.1286, 0.1189, 0.37], ["Te", "4a", 0.1247, 0.6287, 0.1229]], "relaxed_in": "r²SCAN", "starting_structure": "a calculated one from the Materials Cloud three-dimensional crystals database, as copied in the data set Massive Atomic Diversity"}, "ground_state": {"method": "r²SCAN", "program": "dft", "energy_above_hull_meV_per_atom": 0, "magnetic_order": "none"}, "notes_on_the_results": {"notes": ["In 10²¹ V/m², Vzz comes out as +4.33 (asymmetry 0.70) at Pt. That isn't given as a value, since it's what is left of large parts that cancel, on which our codes have disagreed.", "Among the atoms of Sn, Vzz lies along 4 different directions.", "By Löwdin's projections, Sn's p orbital along the axis of Vzz holds 0.67 electrons, and the two across it 0.90 each on average. These counts move charge from anions to cations, so they compare only between sites with like neighbours, and to about 0.03 electron. In our tests such counts followed large changes of a gradient, but not always those of about 10%.", "The remaining notes are on the crystal's structure and ground state.", "Without spin–orbit coupling, a narrow gap in r²SCAN of a compound of Sb, Te, Hg or Tl can be too wide as well as too narrow."]}, "run_times": {"this_property": ["r²SCAN single point with electric field gradients (12 atoms, 128 k-points): 21 s on 4 vCPUs (AMD EPYC).", "r²SCAN single point (12 atoms, 128 k-points): 32 s on 4 vCPUs (AMD EPYC).", "Together these used 3.5 vCPU-minutes."]}}